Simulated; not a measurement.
{"formula": "Rb2PO3", "space_group": "C2/m", "property": "relaxed structure and formation energy", "method": {"name": "r²SCAN", "program": "dft", "known_error": "On oxides and halides in our tests, it missed measured formation enthalpies by 0.07 eV per atom and volumes by 1% on average. Its competing phases and elements may have used any of our builds. Put on one zero, their energies agreed within 0.13 meV per atom in nine of ten, but about one magnetic run in fifty ended in another state."}, "notes": ["A learned potential took the relaxation's first steps, and DFT finished it. No distortion of lower symmetry was looked for, except any that an order of spins or orbitals brings, so the crystal may be unstable against one.", "The hull is built from a list of measured and predicted phases of these elements, in the same method. Most of those were relaxed by a learned potential and then loosely by DFT, which in a few left the potential's cell as it was.", "A label such as Rb1 counts that element's sites, in the structure's order.", "The formation energy is relative to bcc Rb, black P (measured enthalpies usually start from red P or else from white P, which lies higher) and O₂ molecules.", "Our list of phases has no other structure of this formula, so none was compared.", "The gap in r²SCAN is typically 20 to 30% too narrow, by our tests."], "structure": {"cell": {"a": 6.657, "b": 10.347, "c": 7.488, "beta": 111.26}, "sites": [["Rb", "4g", 0, 0.16, 0], ["Rb", "4h", 0, 0.2955, 0.5], ["P", "4i", 0.4332, 0, 0.8411], ["O", "4i", 0.3707, 0, 0.2221], ["O", "8j", 0.2022, 0.3761, 0.223]], "relaxed_in": "r²SCAN", "before_relaxation": {"source": "a calculated one, made by putting other elements into a structure from the Materials Project or the Crystallography Open Database and relaxing it with the learned potential PET-OMat", "space_group": "C2/m", "cell": {"a": 6.792, "b": 10.433, "c": 7.634, "beta": 111.19}, "sites": [["Rb", "4g", 0, 0.1608, 0], ["Rb", "4h", 0, 0.2978, 0.5], ["P", "4i", 0.4348, 0, 0.8416], ["O", "4i", 0.3702, 0, 0.22], ["O", "8j", 0.1989, 0.376, 0.2232]]}}, "values": {"formation_energy_eV_per_atom": -2.268, "energy_above_hull_meV_per_atom": 39, "cohesive_energy_eV_per_atom": 4.5, "band_gap_eV": 4.57, "gap_is_direct": false, "least_direct_gap_eV": 4.85, "density_g_per_cm3": 3.45, "volume_Å3_per_atom": 20.03, "magnetic_order": "none", "dimensions_of_bonding": 3, "is_polar": false, "nearest_neighbours_Å": {"P–O": 1.54, "Rb–O": 2.82}, "neighbours": {"Rb1": "6 O (2 at 2.82, 2 at 2.94 and 2 at 3.04 Å)", "Rb2": "6 O (2 at 2.87, 2 at 2.90 and 2 at 2.97 Å)", "P": "3 O at 1.54 Å and 1 P at 2.22 Å", "O1": "1 P at 1.54 Å and 4 Rb (2 at 2.87 and 2 at 2.94 Å)", "O2": "1 P at 1.54 Å and 4 Rb at 2.82 to 3.04 Å"}, "shortest_distances_of_other_pairs_Å": {"Rb–Rb": 3.31}, "lowest_mixture_of_other_formulas": [{"formula": "Rb4P2O7", "space_group": "P6_3/mmc", "share_of_atoms": 0.57, "formation_energy_eV_per_atom": -2.411, "structure_is_by_analogy": true}, {"formula": "Rb3PO4", "space_group": "Pnma", "share_of_atoms": 0.386, "formation_energy_eV_per_atom": -2.357, "structure_is_from": "the Materials Project"}, {"formula": "Rb3P7", "space_group": "P4_1", "share_of_atoms": 0.044, "formation_energy_eV_per_atom": -0.522, "structure_is_by_analogy": true}], "energy_above_that_mixture_meV_per_atom": 39}, "notes_on_the_results": {"notes": ["No moments survive from a start with parallel spins.", "The band gap is indirect, from a point near k = (0.33, 0, −0.6) to Γ. The least direct gap lies at a point near k = (0, 0, 0.4). Here k is in the reciprocal axes of the conventional cell."]}, "run_times": {"relaxation_and_ground_state": ["The learned potential PET-MAD, first guess at the structure, which DFT may not use (12 atoms): 10 s on 4 vCPUs (Intel Xeon).", "r²SCAN single point, 2 runs (12 atoms): 13 s (45 k-points, spin-polarised) and 31 s (180 k-points) on 4 vCPUs (Intel Xeon).", "r²SCAN relaxation (12 atoms, 45 k-points, 6 steps): 26 s on 4 vCPUs (Intel Xeon).", "r²SCAN single point with band energies (12 atoms, 45 k-points, bands at 109 k-points): 12 s on 16 vCPUs (Intel Xeon).", "r²SCAN single point with band energies, 2 runs (12 atoms, 45 k-points): 16 s (bands at 17 k-points) and 25 s (bands at 56 k-points) on 4 vCPUs (Intel Xeon).", "Together these used 11 vCPU-minutes."]}}